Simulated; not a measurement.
{"subject": "A step of wet etching: the Si–C bond of Si(OH)₂F–CH₃, attacked in water by H₃PO₄, with 3 further water molecules", "context": "The cluster is a free molecule that stands for one site of a low-k organosilicate, with no lattice to hold it. The etchant is met in hot phosphoric acid. Clusters and etchants are crossed systematically, so this needn't be a workable etch, and one step's rate isn't a film's etch rate.", "cluster_smiles": "O[Si:1](O)(F)[CH3:2]", "etchant_smiles": "[OH:3]P(O)(O)=O", "numbered_atoms": "1 is the centre, 2 leaves it, and 3 or an atom like it attacks. Protons on N, O, S and halogens are free to move, so the names are of the starting forms.", "total_charge": 0, "method": {"search": "A learned potential (OrbMol-v2), with a correction for the solvent that we fitted to DFT, searched at random for the complexes, intermediates and saddles, with protons passing directly or by way of the other molecules. It kept only paths on which the named etchant breaks the named bond, though a water may bind the centre too, and which leave the cluster's other bonds whole. So an attack by another of the molecules, on another bond or on a capping group may be faster. Most of that search ran on a quicker network that we taught to copy the potential, which then refined the lowest. All structures are closed shells, so no path by way of radicals, or of the solid's own electrons and holes, was searched.", "structures_and_vibrations": "B3LYP-D4 in PySCF, in a C-PCM continuum of water with SMD's radii (but at least 2 Å for metals), then converged the lowest candidates, followed each saddle downhill to both its ends by relaxations in short steps, and gave the vibrations, by differences of its forces. Its basis is def2-SVP on H to F, and def2-TZVP on heavier atoms without the main groups' f functions, with diffuse functions on N, chalcogens and halogens. Every structure, vibration and energy here is from DFT or beyond. ", "energies": "Final energies are single points by PySCF, in the def2-TZVPD basis with density fitting, in SMD's continuum of water at 25 °C, with SMD18's radii for Br and I and at least 2 Å for each metal. Elements past Kr have def2's scalar-relativistic core potentials, and there is no other relativity, no spin–orbit coupling and no counterpoise correction. The second continuum is C-PCM, with 1.2 times the van der Waals radii (1.32 Å for H, and at least 2.4 Å for metals) and no surface tensions. The values in a vacuum are on the same structures. There most ions with two or more negative charges don't bind their last electrons, which only the basis holds in. CCSD(T) is a composite estimate of its basis limit in a vacuum, with ωB97M-V's solvation energy added: Hartree–Fock in quadruple zeta, MP2's correlation extrapolated from triple and quadruple zeta (both by PySCF), and Psi4's DLPNO-CCSD(T) less its local MP2 in triple zeta, with its normal cut-offs, but for a tight one on pairs and looser ones on triples. The bases are jun-cc-pV(n+d)Z for H, B to F and Al to Cl, cc-pwCVnZ for the d block, and aug-cc-pwCVnZ less its highest diffuse shell for the heavier p block, with core potentials from Cu on. The d block's outer cores and the heavier p block's d shells are correlated, and other cores are frozen. On 14 small reactions of ours, the local approximation was 0.014 eV (0.6% of their mean size) from canonical CCSD(T) on average, and at most 0.04 eV (3%), and bound every complex a little too weakly.", "charges_and_bond_orders": "Charges, Wiberg's bond orders (both in intrinsic atomic orbitals) and frontier levels are ωB97M-V's in SMD. Atoms are numbered by their lines in that point's own structure, and angles are in degrees.", "free_energies": "A free energy adds to each method's energy the zero-point and thermal terms of a rigid rotor and harmonic oscillator, with Grimme's free-rotor entropy for soft modes, at 1 mol/L. Each state is the lowest arrangement that was found for it, with no symmetry number or entropy of conformers, so values are for one bond. Changes of conformer and of hydrogen bonds, the moves of protons away from an intermediate's centre or within the reactants' and products' complexes, and a metal's uptake of water are all taken to be fast.", "barriers_and_rates": "The barrier is the largest rise in free energy along the path, from the separate reactants, their complex, or any intermediate that is reached before that rise's top. B3LYP-D4, with estimated thermal terms, judges which minima off the path are so reached. But where such a minimum seemed deep enough to raise the barrier, and its way in lay within about 30 kJ/mol of that top, ωB97M-V at 25 °C settles it for all methods. Every method's barrier is along the path that is lowest by ωB97M-V, which needn't be its own lowest. Rates are Eyring's, with no tunnelling or recrossing. The continuum is that of pure water at 25 °C at every temperature, which is a rough stand-in for a hot or concentrated bath, and its own entropy is counted in the energy. Bringing molecules together costs a gas's entropy here, so a barrier from the separate reactants probably grows too fast with temperature, by roughly 15 kJ/mol in 100 K, and these rates give no reliable activation energy."}, "known_errors": "These calculations missed their check against measurements, in every method. On 31 measured rates of molecules in water, ωB97M-V's barriers are 13 kJ/mol (17%) off on average, which is over a hundredfold in rate. It orders 49 of 53 clearly different pairs of molecules' rates rightly, but its differences are about as far off as the measured ones are large. Against 19 etch rates of Si, Ge and their compounds, each taken as one site's barrier, it's 27 kJ/mol (30%) off, and orders only 16 of 21 clear pairs rightly, so it doesn't predict selectivities. Its 22 activation energies are 30 kJ/mol (51%) too low on average. No molecule tested an oxidation, fluoride's attack on Si, or any bond of Si or Ge but Si–O, and nothing tested HfO₂, ZrO₂, a low-k film or any III–V compound but AlN. In our own tests, three new searches in place of the one, with an earlier and less thorough way of following them up, moved 102 barriers by 4 kJ/mol (6%) on average, 13 of them by over 10, and by at most 26. Converging and vibrating the structures again in a triple-zeta basis on every atom moved 21 smaller cases' barriers by 1.2 kJ/mol (1.4%) on average, and by at most 4. The forces leave out the grid's response. Adding it, on a finer grid, moved 34 structures' free energies by 0.3 kJ/mol on average (0.4% of a typical barrier), and by at most 3.", "separate_reactants": {"about": "The zero of every level is the cluster alone at 1 mol/L, and the etchant together with its waters at 1 mol/L, each in the continuum.", "cluster": {"centre": "Si2", "centre's_charge": 1.91, "centre's_neighbours": [{"atoms": "Si2–C1", "group": "CH₃, which leaves", "length_ang": 1.829, "bond_order": 0.83, "charge": -0.95}, {"atoms": "Si2–O3", "group": "OH", "length_ang": 1.637, "bond_order": 0.77, "charge": -0.91, "hydrogen_bonds_accepted": 0, "angle_from_the_leaving_atom": 110}, {"atoms": "Si2–O4", "group": "OH", "length_ang": 1.637, "bond_order": 0.77, "charge": -0.91, "hydrogen_bonds_accepted": 0, "angle_from_the_leaving_atom": 110}, {"atoms": "Si2–F5", "group": "F", "length_ang": 1.627, "bond_order": 0.61, "charge": -0.6, "hydrogen_bonds_accepted": 0, "angle_from_the_leaving_atom": 110}], "highest_filled_eV": -11.756, "lowest_empty_eV": 0.713}, "etchant_with_its_waters": {"molecules": "H₃PO₄ + 3 H₂O", "highest_filled_eV": -11.023, "imaginary_modes_counted_as_real_per_cm": ["14i"]}}, "mechanism": "associative: the centre takes a new group, and the bond breaks afterwards", "lowest_path_found": [{"point": "the reactants' complex", "molecules": "SiCH₅O₂F + H₃PO₄ + 3 H₂O", "free_energy_at_25_C_kJ_per_mol": {"ωB97M-V": 17.7, "PBE0-D3(BJ)": 9.5, "r²SCAN-D4": 6.5, "LC-ωPBE-D3(BJ)": 17.2, "ωB97M-V in C-PCM": 12.4}, "energy_without_thermal_terms_by_ωB97M-V_kJ_per_mol": -48.2, "centre": "Si2", "centre's_charge": 1.9, "centre's_neighbours": [{"atoms": "Si2–C5", "group": "CH₃, which leaves", "length_ang": 1.833, "bond_order": 0.82, "charge": -0.95}, {"atoms": "Si2–O1", "group": "OH", "length_ang": 1.639, "bond_order": 0.76, "charge": -0.91, "hydrogen_bonds_accepted": 1, "angle_from_the_leaving_atom": 114}, {"atoms": "Si2–O3", "group": "OH", "length_ang": 1.635, "bond_order": 0.78, "charge": -0.9, "hydrogen_bonds_accepted": 1, "angle_from_the_leaving_atom": 111}, {"atoms": "Si2–F4", "group": "F", "length_ang": 1.625, "bond_order": 0.61, "charge": -0.59, "hydrogen_bonds_accepted": 0, "angle_from_the_leaving_atom": 108}]}, {"point": "saddle 1", "what": "Between the two ends of its descents, Si2–O10 forms.", "unstable_mode_per_cm": "135i", "that_mode_mostly_changes": ["Si2–O10"], "free_energy_at_25_C_kJ_per_mol": {"ωB97M-V": 47.6, "PBE0-D3(BJ)": 46.5, "r²SCAN-D4": 42.8, "LC-ωPBE-D3(BJ)": 50.3, "ωB97M-V in C-PCM": 40.7}, "energy_without_thermal_terms_by_ωB97M-V_kJ_per_mol": -19.2, "centre": "Si2", "centre's_charge": 1.86, "centre's_neighbours": [{"atoms": "Si2–C5", "group": "CH₃, which leaves", "length_ang": 1.844, "bond_order": 0.82, "charge": -0.93}, {"atoms": "Si2–O1", "group": "OH", "length_ang": 1.66, "bond_order": 0.73, "charge": -0.87, "hydrogen_bonds_accepted": 1, "angle_from_the_leaving_atom": 120}, {"atoms": "Si2–O3", "group": "OH", "length_ang": 1.678, "bond_order": 0.68, "charge": -0.85, "hydrogen_bonds_accepted": 2, "angle_from_the_leaving_atom": 118}, {"atoms": "Si2–F4", "group": "F", "length_ang": 1.663, "bond_order": 0.56, "charge": -0.62, "hydrogen_bonds_accepted": 0, "angle_from_the_leaving_atom": 102}, {"atoms": "Si2–O10", "group": "O(P)", "length_ang": 2.319, "bond_order": 0.2, "charge": -1.02, "hydrogen_bonds_accepted": 0, "angle_from_the_leaving_atom": 82}]}, {"point": "intermediate 1", "what": "an adduct", "molecules": "SiCH₈PO₆F + 3 H₂O", "free_energy_at_25_C_kJ_per_mol": {"ωB97M-V": 41.6, "PBE0-D3(BJ)": 36.9, "r²SCAN-D4": 33.1, "LC-ωPBE-D3(BJ)": 39.8, "ωB97M-V in C-PCM": 31.9}, "energy_without_thermal_terms_by_ωB97M-V_kJ_per_mol": -26.8, "centre": "Si2", "centre's_charge": 1.83, "centre's_neighbours": [{"atoms": "Si2–C5", "group": "CH₃, which leaves", "length_ang": 1.859, "bond_order": 0.79, "charge": -0.93}, {"atoms": "Si2–O1", "group": "OH", "length_ang": 1.683, "bond_order": 0.7, "charge": -0.86, "hydrogen_bonds_accepted": 1, "angle_from_the_leaving_atom": 121}, {"atoms": "Si2–O3", "group": "OH", "length_ang": 1.705, "bond_order": 0.65, "charge": -0.84, "hydrogen_bonds_accepted": 2, "angle_from_the_leaving_atom": 119}, {"atoms": "Si2–F4", "group": "F", "length_ang": 1.718, "bond_order": 0.5, "charge": -0.65, "hydrogen_bonds_accepted": 0, "angle_from_the_leaving_atom": 97}, {"atoms": "Si2–O10", "group": "O(P)", "length_ang": 1.905, "bond_order": 0.4, "charge": -0.98, "hydrogen_bonds_accepted": 0, "angle_from_the_leaving_atom": 89}]}, {"point": "saddle 2", "what": "Between the two ends of its descents, Si2–C5 breaks, H22 moves from O13 to O12 and H25 moves from O12 to C5.", "unstable_mode_per_cm": "1134i", "that_mode_mostly_changes": ["O12–H25", "C5–H25"], "free_energy_at_25_C_kJ_per_mol": {"ωB97M-V": 170.1, "PBE0-D3(BJ)": 159.0, "r²SCAN-D4": 148.3, "LC-ωPBE-D3(BJ)": 164.7, "ωB97M-V in C-PCM": 166.8}, "energy_without_thermal_terms_by_ωB97M-V_kJ_per_mol": 102.6, "centre": "Si2", "centre's_charge": 1.89, "centre's_neighbours": [{"atoms": "Si2–C5", "group": "CH₄, which leaves", "length_ang": 2.035, "bond_order": 0.45, "charge": -0.87}, {"atoms": "Si2–O1", "group": "OH", "length_ang": 1.668, "bond_order": 0.71, "charge": -0.87, "hydrogen_bonds_accepted": 1, "angle_from_the_leaving_atom": 116}, {"atoms": "Si2–O3", "group": "OH", "length_ang": 1.673, "bond_order": 0.7, "charge": -0.86, "hydrogen_bonds_accepted": 1, "angle_from_the_leaving_atom": 125}, {"atoms": "Si2–F4", "group": "F", "length_ang": 1.688, "bond_order": 0.53, "charge": -0.63, "hydrogen_bonds_accepted": 0, "angle_from_the_leaving_atom": 86}, {"atoms": "Si2–O10", "group": "O(P)", "length_ang": 1.749, "bond_order": 0.52, "charge": -0.99, "hydrogen_bonds_accepted": 0, "angle_from_the_leaving_atom": 86}], "other_changing_bonds": [{"atoms": "C5–H25", "length_ang": 1.307, "bond_order": 0.48}, {"atoms": "O12–H25", "length_ang": 1.356, "bond_order": 0.3}]}, {"point": "the products' complex", "molecules": "SiH₄PO₆F + CH₄ + 3 H₂O", "free_energy_at_25_C_kJ_per_mol": {"ωB97M-V": -65.4, "PBE0-D3(BJ)": -63.6, "r²SCAN-D4": -73.2, "LC-ωPBE-D3(BJ)": -61.2, "ωB97M-V in C-PCM": -71.0}, "energy_without_thermal_terms_by_ωB97M-V_kJ_per_mol": -121.4, "centre": "Si2", "centre's_charge": 2.01, "centre's_neighbours": [{"atoms": "Si2–C5", "group": "CH₄, which leaves", "length_ang": 3.933, "bond_order": 0, "charge": -0.67}, {"atoms": "Si2–O1", "group": "OH", "length_ang": 1.604, "bond_order": 0.83, "charge": -0.94, "hydrogen_bonds_accepted": 0}, {"atoms": "Si2–O3", "group": "OH", "length_ang": 1.613, "bond_order": 0.81, "charge": -0.93, "hydrogen_bonds_accepted": 0}, {"atoms": "Si2–F4", "group": "F", "length_ang": 1.604, "bond_order": 0.63, "charge": -0.58, "hydrogen_bonds_accepted": 0}, {"atoms": "Si2–O9", "group": "O(P)", "length_ang": 1.646, "bond_order": 0.66, "charge": -0.98, "hydrogen_bonds_accepted": 0}]}], "barrier": {"at_25_C_kJ_per_mol": {"ωB97M-V": 170.1, "PBE0-D3(BJ)": 159.0, "r²SCAN-D4": 148.3, "LC-ωPBE-D3(BJ)": 164.7, "ωB97M-V in C-PCM": 166.8}, "range_over_the_methods_kJ_per_mol": 21.8, "that_range_as_percent_of_ωB97M-V's_barrier": 13, "by_ωB97M-V_it_runs": "from the separate reactants to saddle 2", "its_parts_by_ωB97M-V_kJ_per_mol": {"energy_in_a_vacuum": 15.7, "the_continuum": 86.9, "zero_point_energy": 5.8, "thermal_enthalpy": -6.9, "minus_T_times_entropy": 68.7}, "the_same_rise_by_the_structures'_B3LYP-D4_kJ_per_mol": 173.0}, "rates": [{"celsius": 25, "barrier_by_ωB97M-V_kJ_per_mol": 170.1, "log10_of_the_rate_per_second_with_1_mol_per_L_of_etchant": {"ωB97M-V": -17.0, "PBE0-D3(BJ)": -15.1, "r²SCAN-D4": -13.2, "LC-ωPBE-D3(BJ)": -16.1, "ωB97M-V in C-PCM": -16.4}, "log10_of_the_dilute_rate_constant_from_the_separate_reactants_by_ωB97M-V_L_per_mol_s": -17.0}, {"celsius": 80, "barrier_by_ωB97M-V_kJ_per_mol": 182.7, "log10_of_the_rate_per_second_with_1_mol_per_L_of_etchant": {"ωB97M-V": -14.2, "PBE0-D3(BJ)": -12.5, "r²SCAN-D4": -10.9, "LC-ωPBE-D3(BJ)": -13.3, "ωB97M-V in C-PCM": -13.7}}, {"celsius": 160, "barrier_by_ωB97M-V_kJ_per_mol": 200.9, "log10_of_the_rate_per_second_with_1_mol_per_L_of_etchant": {"ωB97M-V": -11.3, "PBE0-D3(BJ)": -9.9, "r²SCAN-D4": -8.6, "LC-ωPBE-D3(BJ)": -10.6, "ωB97M-V in C-PCM": -10.9}}], "net_reaction": {"about": "That bond's reaction with the neutral reagent, between separate molecules in the continuum with no explicit water, each at 1 mol/L but for water, which is pure. Against eight measured equilibria, ωB97M-V's net reactions are 28 kJ/mol (109%) too favourable for the four in which HF replaces a borate's OH, and 6 (47%) off on average for the rest.", "smiles": "C[Si](O)(O)F + O=P(O)(O)O >> C + O=P(O)(O)O[Si](O)(O)F", "free_energy_at_25_C_kJ_per_mol": {"ωB97M-V": -80.4, "PBE0-D3(BJ)": -75.7, "r²SCAN-D4": -84.6, "LC-ωPBE-D3(BJ)": -77.6, "CCSD(T)": -84.2, "ωB97M-V in C-PCM": -88.0}, "energy_without_thermal_terms_by_ωB97M-V_kJ_per_mol": -87.7}, "other_saddles_or_held_points": {"about": "These are the structures' own B3LYP-D4 energies, with no thermal terms, above the reactants' complex. None is on the paths above.", "list": [{"between": ["the reactants' complex", "an adduct"], "is_a_saddle": true, "energy_kJ_per_mol": 60.0, "changing_bonds_ang": ["O–H 1.20", "Si–O 1.97", "O–H 1.22"]}, {"between": ["the reactants' complex", "the products' complex"], "is_a_saddle": true, "energy_kJ_per_mol": 171.5, "changing_bonds_ang": ["Si–C 2.04", "C–H 1.33", "O–H 1.32"]}, {"between": ["the products' complex", "an adduct"], "is_a_saddle": true, "energy_kJ_per_mol": 186.7, "changing_bonds_ang": ["Si–C 2.02", "C–H 1.34", "O–H 1.30"]}]}, "starts_in_the_search": 9247, "series": ["Si–CH₃, with OH or F on the centre, in which what changes is the number of F groups on the centre", "Si(OH)₂F–CH₃ with each etchant"], "structures_ang": {"the separate cluster": ["C 1.199 0.832 0.061", "Si -0.300 -0.211 0.174", "O -0.021 -1.671 -0.510", "O -1.580 0.573 -0.477", "F -0.668 -0.489 1.735", "H 2.050 0.339 0.557", "H 1.465 1.008 -0.993", "H 1.029 1.806 0.545", "H -0.723 -2.337 -0.564", "H -2.451 0.149 -0.529"], "the reactants' complex": ["O 0.816 0.742 -1.525", "Si 1.985 -0.145 -0.793", "O 2.012 0.134 0.818", "F 3.374 0.408 -1.428", "C 1.869 -1.941 -1.143", "O -1.821 0.181 2.089", "P -2.079 0.629 0.620", "O -2.139 -0.691 -0.214", "O -3.518 1.288 0.654", "O -1.129 1.642 0.074", "O 0.276 -1.219 2.477", "O 0.996 2.425 1.657", "O -1.308 -0.659 -2.636", "H 0.110 1.146 -0.950", "H 1.741 1.039 1.157", "H 0.925 -2.342 -0.741", "H 2.706 -2.488 -0.680", "H 1.889 -2.125 -2.229", "H -0.983 -0.403 2.246", "H -1.866 -0.649 -1.204", "H -4.234 0.719 0.988", "H 0.157 -2.131 2.167", "H 0.963 -0.828 1.885", "H 1.407 3.232 1.311", "H 0.167 2.309 1.137", "H -1.838 -0.119 -3.243", "H -0.476 -0.155 -2.492"], "saddle 1": ["O 0.251 2.569 -0.323", "Si 0.087 1.277 -1.354", "O -1.294 0.350 -1.135", "F -0.453 2.124 -2.679", "C 1.590 0.437 -2.012", "O 0.092 0.516 3.023", "P -0.079 -0.363 1.744", "O -1.622 -0.406 1.386", "O 0.309 -1.775 2.271", "O 0.698 0.119 0.561", "O -0.138 -3.684 0.651", "O -0.994 -2.444 -1.588", "O 0.394 2.977 2.373", "H 0.003 3.422 -0.716", "H -2.053 0.613 -1.683", "H 1.796 0.770 -3.040", "H 1.445 -0.654 -2.017", "H 2.465 0.655 -1.383", "H 0.215 1.517 2.824", "H -1.747 -0.136 0.435", "H 0.394 2.872 1.389", "H -0.467 -3.254 -0.185", "H 0.119 -2.563 1.627", "H -1.095 -1.482 -1.429", "H -0.331 -2.510 -2.292", "H 1.280 3.302 2.598", "H -0.864 -4.252 0.954"], "intermediate 1": ["O 0.251 2.575 -0.243", "Si 0.127 1.158 -1.141", "O -1.338 0.287 -1.080", "F -0.426 2.025 -2.518", "C 1.613 0.393 -1.956", "O 0.114 0.563 2.949", "P -0.107 -0.317 1.695", "O -1.650 -0.428 1.401", "O 0.420 -1.704 2.123", "O 0.579 0.234 0.462", "O -0.112 -3.632 0.612", "O -1.054 -2.467 -1.611", "O 0.390 3.005 2.396", "H 0.034 3.371 -0.752", "H -2.004 0.586 -1.718", "H 1.785 0.786 -2.968", "H 1.473 -0.698 -2.024", "H 2.515 0.563 -1.348", "H 0.228 1.587 2.770", "H -1.820 -0.185 0.441", "H 0.388 2.930 1.403", "H -0.474 -3.233 -0.229", "H 0.187 -2.519 1.500", "H -1.155 -1.504 -1.440", "H -0.411 -2.525 -2.335", "H 1.276 3.323 2.634", "H -0.829 -4.175 0.976"], "saddle 2": ["O 0.861 2.120 -1.048", "Si 0.168 0.609 -1.184", "O -1.489 0.471 -0.998", "F 0.056 0.698 -2.866", "C 1.445 -0.942 -1.508", "O 0.070 1.518 2.701", "P -0.290 0.224 1.890", "O -1.845 0.278 1.576", "O 0.064 -0.976 2.693", "O 0.425 0.309 0.520", "O 0.302 3.602 1.188", "O -0.710 -2.363 -1.034", "O -0.252 -3.320 1.369", "H 0.945 2.613 -1.879", "H -2.035 0.585 -1.790", "H 1.579 -1.341 -2.519", "H 1.872 -1.589 -0.727", "H 2.108 -0.053 -1.453", "H 0.114 2.375 2.147", "H -2.005 0.371 0.595", "H 0.584 -3.810 1.399", "H -0.544 -2.753 -0.116", "H 0.507 3.157 0.329", "H -1.566 -1.905 -0.981", "H 0.267 -1.449 -1.254", "H -0.098 -2.502 1.908", "H -0.533 4.072 1.042"], "the products' complex": ["O -2.122 0.209 1.825", "Si -1.075 -0.817 1.174", "O -0.135 -1.533 2.272", "F -1.894 -1.954 0.395", "C -2.735 0.631 -2.084", "O 1.885 1.028 0.929", "P 0.907 1.018 -0.299", "O 1.664 0.491 -1.563", "O -0.160 -0.106 0.005", "O 0.314 2.351 -0.524", "O -2.014 2.692 0.952", "O 2.477 -1.468 1.517", "O 2.589 -1.952 -1.198", "H -2.122 1.172 1.529", "H 0.831 -1.637 2.078", "H -1.890 1.328 -2.154", "H -3.503 0.903 -2.823", "H -3.164 0.682 -1.073", "H 2.236 0.126 1.213", "H 2.037 -0.443 -1.484", "H -1.843 3.325 1.666", "H -2.382 -0.392 -2.280", "H -1.191 2.689 0.407", "H 3.230 -1.752 2.057", "H 2.624 -1.816 0.606", "H 1.988 -2.639 -1.532", "H 3.447 -2.139 -1.612"]}, "run_times": ["search by a learned potential (OrbMol-v2) plus a model of solvation (27 atoms): 510 s on 32 vCPUs (AMD EPYC).", "convergence of saddles, with the descents to their ends, by B3LYP-D4 in C-PCM water, in PySCF, 5 runs (27 atoms): 628 to 1,237 s each on 8 vCPUs (AMD EPYC).", "relaxation of the lowest candidates by B3LYP-D4 in C-PCM water, in PySCF, 3 runs (27 atoms): 401 to 485 s each on 8 vCPUs (AMD EPYC, Intel Xeon).", "vibrations by B3LYP-D4 in C-PCM water, in PySCF, 5 runs (27 atoms): 536 to 742 s each on 32 vCPUs (AMD EPYC, Intel Xeon).", "def2-TZVPD single points in PySCF, in four functionals in SMD water, and in ωB97M-V also in C-PCM and a vacuum, 7 runs (27 atoms): 546 to 743 s each on 8 vCPUs (AMD EPYC, Intel Xeon).", "search by a learned potential (OrbMol-v2) plus a model of solvation, 3 runs (5 to 10 atoms): 12 to 195 s each on 4 vCPUs (AMD EPYC).", "relaxation of the lowest candidates by B3LYP-D4 in C-PCM water, in PySCF, 5 runs (5 to 17 atoms): 18 to 359 s each on 4 vCPUs (AMD EPYC).", "vibrations by B3LYP-D4 in C-PCM water, in PySCF, 3 runs (5 to 10 atoms): 10 to 127 s each on 4 vCPUs (AMD EPYC, Intel Xeon).", "search by a learned potential (OrbMol-v2) plus a model of solvation, 2 runs (13 to 17 atoms): 104 to 428 s each on 16 vCPUs (Intel Xeon).", "vibrations by B3LYP-D4 in C-PCM water, in PySCF, 2 runs (13 to 17 atoms): 157 to 212 s each on 16 vCPUs (AMD EPYC, Intel Xeon).", "def2-TZVPD single points in PySCF, in four functionals in SMD water, and in ωB97M-V also in C-PCM and a vacuum, 5 runs (5 to 17 atoms): 22 to 300 s each on 4 vCPUs (AMD EPYC)."]}